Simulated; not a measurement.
{"material": "amorphous SiO₂/largely crystalline HfO₂ with an oxide layer of 75% Al and 25% W", "family": "dipole layers between amorphous silica and largely crystalline hafnia", "design": {"dopant": "W", "codopant": "Al", "share": 75}, "added_cations_1e14_per_cm2": {"Al": 5.44, "W": 1.81}, "method": "Learned potentials made this structure. NEP89 quenched the two films, and PET-MAD relaxed them, and then, with every mass set to 25 u, melted the middle of the stack at 5000 K, held it at 3200 K for 4.5 ps, cooled it to 1400 K in 9 ps and then to 100 K, and relaxed it. r²SCAN at 500 eV (PAW, Γ point, dipole correction) then relaxed it for up to 12 steps, towards 0.12 eV/Å. Atoms tagged 0 stayed where the potentials put them, and those tagged 2 moved as one body. The undoped stacks' and crystalline oxides' values were calculated beforehand in the DFT code, with the same PAW files. A threshold shift is the vacuum step of a blank, which is the same stack with a layer of HfO₂, less this stack's.", "check_against_measurements": "This method missed its check: for six elements, differences between mean shifts were 0.32 V off, where 0.25 was allowed and predicting no change gives 0.44. That supports a large change's direction, and not its size. The other quantities are unchecked. Measured with Al alone, in other stacks: +40 mV for each 10¹⁴/cm² (Suarez-Segovia et al., IEEE Electron Device Letters), and +0.12 V for 0.56 nm of its oxide (Zheng et al., IEEE Transactions on Electron Devices, 2022). No measured shift was compared for W.", "limits": "There is no silicon channel, gate metal or fixed charge, and the layer was put at the interface by hand. The potentials have no explicit long-range electrostatics. PET-MAD's energies favour large dipoles more than r²SCAN's do, so it probably exaggerates differences between layers. The slab's free faces can set its gap. The melt's height is fixed by an assumed volume for each oxide, which the added thickness mostly repeats.", "note": "This is one small glass. Its step scatters from glass to glass by 0.6 to 1.2 V, depending on the layer, so only the mean of many is a prediction. A state's shares are as the DFT code divides it among the atoms, and another division would give other shares.", "zero_of_the_shifts": "The blank only adds HfO₂ to HfO₂, which should shift nothing, yet its vacuum step lies 0.26 ± 0.05 V from that of the stack with no layer, for an unknown cause. So the zero of these shifts is unsure by about that much, and those from the blank were mostly more negative than the measured ones.", "threshold_shift_of_all_cells_V": {"mean": 0.065, "standard_error": 0.077, "cells": 125, "mean_from_the_stack_with_no_layer": 0.329}, "r2SCAN": {"vacuum_step_hafnia_less_silica_eV": -2.463, "slab_gap_eV": 3.135, "highest_filled_state_shares": {"Si": 0.03, "O": 0.95, "Hf": 0.01, "W": 0.0, "Al": 0.01}, "lowest_empty_state_shares": {"Si": 0.0, "O": 0.39, "Hf": 0.08, "W": 0.53, "Al": 0.01}, "threshold_shift_V": 0.55, "largest_force_left_eV_per_angstrom": 0.115, "dopants": {"Al": {"effective_coordination_number": 3.85, "oxygen_bond_angstrom": 1.791, "share_of_its_oxygens_on_Si": 0.68, "share_of_its_oxygens_on_Hf": 0.41}, "W": {"effective_coordination_number": 5.44, "oxygen_bond_angstrom": 1.901, "share_of_its_oxygens_on_Si": 0.27, "share_of_its_oxygens_on_Hf": 0.82}}, "Si_O_Si_bridges": 38, "oxygens_on_one_Si": 20, "O_O_bonds": 0}, "structure_from_the_learned_potentials": {"cell_angstrom": [10.5, 10.5, 29.0], "elements": "Si Si O O O O Si Si O Si Si Si O O Si O O O O O Si Si Si O Si Si O O Si Si O Si O O O O O Si Si O O O O O O O O O O O Si O Si O O O Si O O O Si O O O O O O O O Si Si O O O O O O O O Hf Hf O Hf Hf O O Hf O O Hf Hf O O O Hf O O O O O O O Hf O O Hf Hf Hf Hf O O Hf Hf O O O Hf Hf O O O O O O Hf O O Hf Hf O O O O Hf O O Hf O O O Hf O Hf O W Al O O O W Al Al O Al O O O O O O Al O O O Al O O", "tags": "01010001011101111101010101100000111011110001101110110101101000011001101012222211222222211221121212121111111222211221222111212212121221111122111111111111111111111111111", "positions_angstrom": [[0.085, 1.847, 6.258], [1.142, 8.336, 9.384], [5.733, 1.923, 8.92], [8.366, 4.182, 15.209], [9.48, 2.924, 5.627], [9.494, 8.159, 6.198], [8.336, 3.964, 6.254], [0.043, 1.563, 13.951], [6.788, 7.422, 5.968], [8.426, 5.124, 11.928], [6.831, 1.177, 9.812], [3.796, 9.746, 14.338], [6.843, 3.628, 5.679], [4.401, 3.366, 12.25], [6.042, 8.886, 10.248], [1.945, 9.211, 10.453], [7.41, 8.065, 10.626], [8.965, 8.715, 15.034], [8.656, 5.58, 6.149], [5.848, 2.265, 19.047], [0.212, 9.227, 6.549], [0.198, 3.12, 11.512], [4.4, 2.756, 8.526], [7.032, 4.241, 11.818], [8.275, 7.118, 6.63], [8.625, 7.268, 9.809], [0.105, 1.692, 12.318], [4.267, 8.167, 5.187], [3.259, 9.254, 5.937], [3.869, 7.798, 8.305], [1.657, 8.867, 5.826], [5.261, 3.991, 5.94], [5.451, 5.381, 13.491], [8.58, 5.786, 10.461], [2.84, 9.658, 13.092], [4.216, 2.88, 5.315], [4.932, 8.552, 14.292], [7.788, 2.732, 14.942], [1.76, 6.221, 14.742], [3.627, 3.382, 9.771], [1.594, 2.156, 5.709], [10.28, 0.24, 6.062], [2.362, 7.375, 8.733], [4.93, 7.971, 9.518], [1.085, 2.65, 14.629], [8.092, 7.309, 8.25], [8.319, 1.618, 9.372], [4.785, 0.653, 14.124], [3.269, 1.217, 11.242], [3.715, 9.208, 7.507], [5.787, 3.967, 12.784], [0.514, 0.192, 14.626], [5.203, 6.975, 5.866], [5.074, 9.573, 11.458], [8.313, 3.641, 7.834], [4.282, 7.529, 16.458], [10.228, 8.036, 15.7], [0.012, 2.103, 7.86], [10.225, 7.671, 9.959], [4.516, 6.73, 7.306], [3.172, 1.799, 5.986], [5.078, 5.465, 5.24], [3.427, 1.845, 7.597], [1.787, 3.485, 11.578], [10.176, 3.284, 9.985], [3.462, 0.288, 5.43], [4.916, 3.97, 7.552], [3.048, 9.89, 15.766], [6.536, 1.395, 11.384], [9.313, 2.744, 8.728], [3.228, 2.815, 11.236], [0.502, 9.185, 8.168], [0.703, 2.282, 19.666], [4.313, 4.266, 22.001], [1.836, 2.51, 23.758], [4.645, 6.015, 23.812], [9.895, 2.508, 23.813], [1.837, 6.013, 23.759], [2.953, 9.463, 20.277], [9.46, 9.38, 18.51], [3.202, 9.512, 22.285], [7.085, 9.514, 23.757], [5.79, 7.761, 23.387], [0.539, 4.258, 23.388], [4.313, 0.763, 22.001], [1.785, 7.763, 21.8], [0.538, 7.759, 23.387], [3.654, 0.145, 18.184], [6.283, 2.917, 14.008], [0.541, 0.758, 23.388], [8.453, 9.511, 22.285], [0.554, 5.416, 14.093], [8.172, 9.499, 20.185], [9.565, 0.76, 22.0], [1.661, 4.275, 19.718], [7.036, 7.759, 21.8], [1.156, 7.733, 15.016], [1.836, 9.51, 23.758], [8.647, 0.807, 18.321], [7.087, 6.014, 23.76], [8.198, 4.243, 18.112], [10.128, 7.54, 19.266], [6.877, 4.21, 19.581], [1.316, 6.016, 18.409], [5.756, 9.654, 16.58], [1.64, 7.836, 19.7], [3.572, 6.027, 17.785], [3.202, 6.015, 22.286], [5.788, 0.761, 23.388], [4.644, 9.511, 23.812], [7.083, 2.51, 23.757], [7.018, 8.978, 15.026], [9.611, 2.696, 18.56], [9.896, 6.009, 23.81], [1.785, 4.262, 21.802], [2.806, 8.086, 18.097], [8.452, 2.508, 22.286], [8.453, 6.01, 22.285], [4.642, 2.515, 23.813], [2.901, 6.021, 20.161], [6.94, 1.884, 16.042], [1.422, 1.285, 17.265], [9.563, 4.257, 22.001], [8.174, 2.557, 20.169], [3.203, 2.514, 22.285], [7.035, 0.761, 21.801], [3.239, 2.492, 20.003], [5.788, 4.263, 23.389], [9.723, 5.844, 18.194], [7.033, 4.263, 21.802], [7.768, 6.04, 19.996], [1.785, 0.764, 21.8], [9.564, 7.76, 21.998], [6.894, 7.862, 19.602], [4.105, 2.486, 16.54], [5.119, 4.674, 18.737], [7.04, 0.804, 19.659], [4.768, 5.254, 16.098], [4.314, 7.763, 21.999], [9.895, 9.509, 23.812], [2.111, 0.725, 19.522], [10.185, 4.53, 19.635], [1.832, 3.225, 16.334], [0.636, 9.816, 19.48], [4.502, 9.104, 17.792], [1.383, 10.42, 16.099], [6.689, 7.021, 15.103], [5.122, 7.438, 18.744], [8.962, 1.824, 14.334], [4.934, 6.529, 14.862], [4.337, 3.007, 18.401], [3.111, 10.002, 11.432], [2.833, 3.982, 18.071], [9.362, 5.46, 14.561], [9.644, 4.089, 12.273], [2.222, 5.34, 16.063], [3.191, 6.524, 14.024], [6.618, 10.116, 9.387], [7.998, 8.047, 17.966], [9.686, 6.516, 16.166], [5.899, 0.303, 12.557], [8.463, 6.106, 13.194], [0.213, 9.152, 16.848], [5.809, 9.716, 19.184], [5.296, 1.905, 15.385], [7.119, 10.016, 13.446], [0.117, 3.784, 17.185]]}, "structure_after_r2SCAN": {"cell_angstrom": [10.5, 10.5, 29.0], "elements": "Si Si O O O O Si Si O Si Si Si O O Si O O O O O Si Si Si O Si Si O O Si Si O Si O O O O O Si Si O O O O O O O O O O O Si O Si O O O Si O O O Si O O O O O O O O Si Si O O O O O O O O Hf Hf O Hf Hf O O Hf O O Hf Hf O O O Hf O O O O O O O Hf O O Hf Hf Hf Hf O O Hf Hf O O O Hf Hf O O O O O O Hf O O Hf Hf O O O O Hf O O Hf O O O Hf O Hf O W Al O O O W Al Al O Al O O O O O O Al O O O Al O O", "tags": "01010001011101111101010101100000111011110001101110110101101000011001101012222211222222211221121212121111111222211221222111212212121221111122111111111111111111111111111", "positions_angstrom": [[0.085, 1.847, 6.258], [1.14, 8.332, 9.377], [5.733, 1.923, 8.92], [8.342, 4.15, 15.183], [9.48, 2.924, 5.627], [9.494, 8.159, 6.198], [8.336, 3.964, 6.254], [-0.004, 1.517, 13.922], [6.788, 7.422, 5.968], [8.414, 5.112, 11.91], [6.831, 1.184, 9.815], [3.766, 9.727, 14.312], [6.843, 3.628, 5.679], [4.368, 3.377, 12.272], [6.044, 8.884, 10.245], [1.937, 9.224, 10.439], [7.409, 8.058, 10.627], [8.908, 8.717, 15.057], [8.656, 5.58, 6.149], [5.775, 2.217, 19.02], [0.212, 9.227, 6.549], [0.181, 3.101, 11.505], [4.4, 2.756, 8.526], [7.02, 4.228, 11.808], [8.275, 7.118, 6.63], [8.624, 7.266, 9.803], [0.068, 1.666, 12.297], [4.267, 8.167, 5.187], [3.259, 9.254, 5.937], [3.869, 7.798, 8.305], [1.657, 8.867, 5.826], [5.261, 3.991, 5.94], [5.456, 5.388, 13.471], [8.572, 5.78, 10.452], [2.82, 9.64, 13.065], [4.216, 2.88, 5.315], [4.899, 8.526, 14.276], [7.75, 2.707, 14.91], [1.731, 6.192, 14.723], [3.63, 3.376, 9.78], [1.594, 2.156, 5.709], [10.28, 0.24, 6.062], [2.362, 7.375, 8.733], [4.925, 7.978, 9.52], [1.037, 2.596, 14.614], [8.092, 7.309, 8.25], [8.322, 1.625, 9.387], [4.763, 0.63, 14.115], [3.283, 1.215, 11.26], [3.715, 9.208, 7.507], [5.771, 3.964, 12.769], [0.458, 0.145, 14.604], [5.203, 6.975, 5.866], [5.07, 9.572, 11.456], [8.313, 3.641, 7.834], [4.226, 7.511, 16.442], [10.186, 8.012, 15.662], [0.012, 2.103, 7.86], [10.222, 7.665, 9.958], [4.516, 6.73, 7.306], [3.172, 1.799, 5.986], [5.078, 5.465, 5.24], [3.427, 1.845, 7.597], [1.769, 3.457, 11.593], [10.179, 3.29, 9.981], [3.462, 0.288, 5.43], [4.916, 3.97, 7.552], [3.0, 9.865, 15.73], [6.526, 1.406, 11.39], [9.313, 2.744, 8.728], [3.218, 2.81, 11.238], [0.502, 9.185, 8.168], [0.625, 2.245, 19.633], [4.217, 4.222, 21.966], [1.74, 2.466, 23.723], [4.55, 5.972, 23.777], [9.799, 2.464, 23.778], [1.741, 5.969, 23.724], [2.878, 9.415, 20.242], [9.397, 9.334, 18.465], [3.107, 9.468, 22.25], [6.989, 9.47, 23.722], [5.694, 7.718, 23.352], [0.443, 4.214, 23.353], [4.217, 0.72, 21.966], [1.689, 7.719, 21.765], [0.442, 7.715, 23.352], [3.584, 0.103, 18.156], [6.251, 2.904, 13.993], [0.445, 0.715, 23.353], [8.358, 9.467, 22.25], [0.541, 5.351, 14.089], [8.107, 9.455, 20.146], [9.469, 0.716, 21.965], [1.576, 4.236, 19.68], [6.94, 7.715, 21.765], [1.102, 7.7, 14.961], [1.74, 9.467, 23.723], [8.58, 0.758, 18.29], [6.991, 5.97, 23.725], [8.127, 4.203, 18.068], [10.054, 7.502, 19.241], [6.814, 4.164, 19.538], [1.236, 5.968, 18.392], [5.698, 9.64, 16.586], [1.565, 7.79, 19.665], [3.526, 5.992, 17.765], [3.106, 5.971, 22.25], [5.692, 0.718, 23.353], [4.549, 9.468, 23.777], [6.987, 2.467, 23.722], [6.961, 8.979, 15.018], [9.546, 2.656, 18.518], [9.8, 5.965, 23.775], [1.689, 4.218, 21.767], [2.736, 8.039, 18.07], [8.356, 2.465, 22.251], [8.357, 5.966, 22.25], [4.547, 2.471, 23.778], [2.828, 5.981, 20.132], [6.902, 1.862, 16.018], [1.367, 1.249, 17.244], [9.467, 4.214, 21.966], [8.097, 2.514, 20.133], [3.107, 2.47, 22.25], [6.939, 0.717, 21.766], [3.162, 2.447, 19.977], [5.692, 4.219, 23.354], [9.649, 5.808, 18.159], [6.937, 4.219, 21.767], [7.697, 5.989, 19.977], [1.69, 0.72, 21.765], [9.468, 7.717, 21.963], [6.836, 7.815, 19.573], [4.059, 2.461, 16.512], [5.054, 4.628, 18.708], [6.975, 0.76, 19.62], [4.742, 5.226, 16.084], [4.218, 7.72, 21.964], [9.799, 9.465, 23.777], [2.035, 0.686, 19.475], [10.095, 4.484, 19.6], [1.789, 3.204, 16.297], [0.562, 9.777, 19.442], [4.439, 9.061, 17.775], [1.337, 10.387, 16.07], [6.658, 7.01, 15.136], [5.058, 7.4, 18.729], [8.922, 1.788, 14.315], [4.912, 6.506, 14.85], [4.272, 2.965, 18.368], [3.109, 10.0, 11.412], [2.771, 3.94, 18.053], [9.346, 5.418, 14.533], [9.622, 4.066, 12.268], [2.178, 5.324, 16.061], [3.165, 6.487, 14.02], [6.624, 10.119, 9.399], [7.938, 7.991, 17.938], [9.654, 6.491, 16.134], [5.89, 0.299, 12.539], [8.456, 6.093, 13.18], [0.187, 9.105, 16.826], [5.745, 9.668, 19.17], [5.261, 1.89, 15.361], [7.096, 10.0, 13.437], [0.075, 3.749, 17.166]]}, "run_times": ["melt and quench of 2 cells with the learned potential PET-MAD, 64 runs (167 atoms): 2,477 to 5,431 s each on 4 vCPUs (AMD EPYC, Intel Xeon).", "r²SCAN relaxation, 128 runs (167 atoms): 90 to 1,024 s each on 16 vCPUs (AMD EPYC, Intel Xeon).", "HSE06 single point, 4 runs (167 atoms): 403 to 511 s each on 16 vCPUs (AMD EPYC)."]}